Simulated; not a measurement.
{"formula": "Ba5V3O12Cl", "space_group": "P6_3/m", "property": "lattice thermal conductivity", "of": {"temperature_K": 600}, "method": {"name": "the phonons' Boltzmann equation with three-phonon, four-phonon and isotope scattering, and wave-like tunnelling between branches, on forces from r²SCAN", "program": "The DFT code, phono3py 4.13 and FourPhonon 1.3, with our own scripts for the force constants", "known_error": "In our tests near 300 K, some in PBEsol, crystals that were too anharmonic for this method or had imaginary modes came out at 0.3 to 4 times the measured value."}, "notes": ["An element's sites are numbered in the order in which the structure lists them.", "Wavevectors q are in the reciprocal axes of the conventional cell.", "The remaining notes are on the crystal's structure and ground state.", "In our tests on thirteen oxides of pentavalent V, the gap in r²SCAN was from 13% narrower than the measured one to 30% wider, and more often wider."], "caution": "Some of these results are doubtful; see the notes after them.", "structure": {"cell": {"a": 10.58, "c": 7.756}, "sites": [["Ba", "4f", "1/3", "2/3", 0.0013], ["Ba", "6h", 0.0101, 0.257, 0.25], ["V", "6h", 0.4058, 0.3706, 0.25], ["O", "6h", 0.1518, 0.6722, 0.25], ["O", "6h", 0.5306, 0.1239, 0.25], ["O", "12i", 0.0964, 0.3558, 0.5742], ["Cl", "2b", 0, 0, 0]], "relaxed_in": "r²SCAN", "starting_structure": "a measured one from the Crystallography Open Database"}, "values": {"conductivity_W_per_m_K": null}, "ground_state": {"method": "r²SCAN", "program": "dft", "energy_above_hull_meV_per_atom": 0, "magnetic_order": "none"}, "notes_on_the_results": {"notes": ["The conductivity isn't settled, since at 600 K the calculated widths of its phonons are on average 10.7% of their frequencies, and we trust this perturbation theory only up to 8%. Without four-phonon scattering, whose calculated rates are unsure once they are so high, the mean width would be 6.5%. The fitted force constants give no imaginary phonon.", "The solution itself came to 0.80 W/(m K), as a mean over directions. That and the figures below may be far off, and count as no values. In our tests, crystals that were too anharmonic mostly came out at 0.4 to 0.9 times their measured conductivities, but CuI at 4 times. The force constants were fitted to the forces in 34 randomly displaced supercells, with Born charges found by perturbation theory with r²SCAN.", "By direction, the solution came to 0.75 W/(m K) in the plane of a and b, and 0.90 along c.", "The heat capacity is 2.15 MJ/(m³ K). In displacements as large as classical thermal motion's, the cubic forces are 22% of the harmonic ones. The strongest bonds set that figure, which says little of a loosely held atom. Over all the modes, most of which carry little heat, the phonons' widths are on average 10.7% of their frequencies, and would be 6.5% without four-phonon scattering. Four-phonon collisions make 18% of the scattering of those that carry the heat.", "Half of the heat is carried by phonons below 35 cm⁻¹, and nine tenths below 119, in a spectrum that reaches 890 and whose widest gap runs from 423 to 786. Half is carried by free paths of over 10 nm, in modes that hold 0.33% of the heat capacity. Half is carried by phonons that are faster than 2.3 km/s, and half by those that live longer than 4.4 ps. These medians follow whichever modes still carry the heat, so more scattering can raise them.", "By frequency, in steps of 50 cm⁻¹ from zero, the shares of the heat are 70, 18, 3, 1, 0, 0, 1 and 2%, with 4% above 400. By branch, counted from the lowest at each wavevector, the first 6 carry 26, 28, 26, 1, 1 and 0%, and the other 120 together 17%.", "These are the 8 modes with the largest shares of the heat on this mesh of 125 wavevectors, each with its number of equivalent wavevectors, its frequency, speed and lifetime, and their joint share: branch 3 at q = (1/5, 0, 0), ×6, 31 cm⁻¹, 4.2 km/s, 4.6 ps, 8.8%; branch 1 at q = (1/5, 0, 0), ×6, 18 cm⁻¹, 2.3 km/s, 14 ps, 8.6%; branch 3 at q = (1/5, 0, 1/5), ×12, 52 cm⁻¹, 4.1 km/s, 2.2 ps, 8.3%; branch 2 at q = (1/5, 0, 0), ×6, 18 cm⁻¹, 2.5 km/s, 12 ps, 8.2%; branch 3 at q = (0, 0, 1/5), ×2, 43 cm⁻¹, 4.8 km/s, 6.4 ps, 7.5%; branch 2 at q = (1/5, 0, 1/5), ×12, 28 cm⁻¹, 2.3 km/s, 5.7 ps, 7.0%; branch 1 at q = (1/5, 0, 1/5), ×12, 27 cm⁻¹, 2.3 km/s, 5.1 ps, 5.9%; branch 2 at q = (0, 0, 1/5), ×2, 21 cm⁻¹, 2.4 km/s, 8.6 ps, 2.6%. The modes nearest Γ also stand for the longer waves that the mesh misses, so their shares, and those of the lowest frequencies, depend on the mesh. The four-phonon rates are sampled at random, so the lifetime and share of a mode that is scattered mostly that way can be far off.", "It would be 22% higher without four-phonon scattering, the same with one isotope of each element, and the same by relaxation times. Tunnelling between modes gives 52% of it, or 0.41 W/(m K), which is left out of the shares of the heat above. Our own correction for the longest sound waves, which phono3py's mesh samples poorly, gives 11% of the conductivity. In grains of 100 nm, whose walls scatter every phonon, it is 0.74 W/(m K), or 92% as much. That includes 0.41 W/(m K) of tunnelling, which was calculated again with the walls' scattering added to the modes' widths. Of the heat in those grains, tunnelling aside, half is carried below 36 cm⁻¹ and nine tenths below 151, and the lowest three branches carry 77%. With tunnelling, the conductivity within such a grain is 0.70 W/(m K) along a, 0.70 along b and 0.83 along c. Tunnelling isn't calculated again for the mean values without four-phonon scattering and with one isotope of each element, but is held at 0.41 W/(m K).", "By the fitted force constants, the lowest optical mode at Γ is 59 cm⁻¹, with 71% of its kinetic energy on Ba (52% on Ba1 and 19% on Ba2) and 22% on O (14% on O3); and the lowest mode of the waves that double the cell, at M, is 39 cm⁻¹, moving the atoms mostly perpendicular to c, with 69% of its kinetic energy on Ba (41% on Ba1 and 28% on Ba2), 18% on O and 13% on V. Under 40 cm⁻¹ the fit can be off by tens of cm⁻¹, and can hide a weak instability. A mode can be low because its atoms are heavy, so these shares needn't show which atom is held most loosely.", "At 600 K its phonons are strongly damped. Heat then also shifts their frequencies, which is left out, and can change the value by a third or more.", "A separate calculation of its harmonic spectrum, by frozen waves, found no imaginary mode at its own wavevectors."]}, "run_times": {"this_property": ["Drawing of randomly displaced supercells: 2 s on 4 vCPUs (AMD EPYC).", "r²SCAN single point, 38 runs: from 15 s (168 atoms, 1 k-point) to 48 s (210 atoms, 2 k-points) on 16 vCPUs (AMD EPYC), summing to 18 min.", "r²SCAN DFPT permittivity and Born charges with their ground state (42 atoms, 3×3×3 k-mesh, further k-points of its own for the field's response): 24 s on 16 vCPUs (AMD EPYC).", "phono3py and FourPhonon, phonon Boltzmann transport with three-phonon scattering and randomly sampled four-phonon processes, after a fit of force constants to given forces (42 atoms, 125 three-phonon q-points): 6.4 min on 16 vCPUs (AMD EPYC).", "Together these used 6.5 vCPU-hours."]}}